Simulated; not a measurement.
{"formula": "NdCuO2", "space_group": "R-3m", "property": "large polarons", "method": {"name": "r²SCAN, by Fröhlich's model and Feynman's solution of it, from the band masses, the Born charges and the vibrations at Γ", "program": "our DFT code", "known_error": "In our tests on six simple semiconductors and halides, the electrons' coupling lay within 20% of the value that follows from measurements in five (listed by Devreese, arXiv:cond-mat/0004497) and was half of it in CuCl (whose measured phonon we took from memory), and holes, edges of d or f bands and compounds of Pb, Bi or Po weren't tested; none of those tests used our PAW files with 4f in the core."}, "notes": ["With 4f held in the core, the band edges are those of the other electrons, and the real crystal may have a 4f level between them.", "Masses are in electron masses, at the polar phonons' energy from each band edge, and α is the Fröhlich coupling. The model leaves out short-range forces, which can trap a carrier whatever its α.", "Here k is in the reciprocal vectors of the cell that is given.", "The remaining notes are on the crystal's structure and ground state.", "Nd is calculated as trivalent, with its 4f electrons held in the core, so their moment and levels are left out. Its PAW file is pslibrary's, regenerated with an added f projector that was set by agreement with VASP.", "r²SCAN binds monovalent Cu in oxides too weakly against divalent Cu and the metal, by about 0.1 eV for each Cu atom in our test against measurement. So it makes Cu₂O unstable against CuO and Cu, though the real one is stable.", "r²SCAN puts Cu's and Ag's filled d levels too high, so such a compound's gap is typically 0.8 to 1.5 eV too narrow, and can close."], "values": {"electron_frohlich_coupling": 1.86, "electron_polaron_binding_meV": 88, "electron_polaron_mass_m_e": 0.93, "hole_frohlich_coupling": 3.2, "hole_polaron_binding_meV": 154, "hole_polaron_mass_m_e": 4.3, "mean_longitudinal_polar_phonon_meV": 46}, "structure": {"cell": {"a": 3.746, "c": 17.009}, "sites": [["Nd", "3a", 0, 0, 0], ["Cu", "3b", 0, 0, 0.5], ["O", "6c", 0, 0, 0.3943]], "relaxed_in": "r²SCAN", "starting_structure": "a measured one from the Crystallography Open Database"}, "ground_state": {"method": "r²SCAN", "program": "our DFT code", "energy_above_hull_meV_per_atom": 38, "magnetic_order_without_4f_moments": "none"}, "notes_on_the_results": {"notes": ["ε∞ is 4.64 and ε₀ is 11.6, and 1/ε∞ − 1/ε₀, as a mean over directions, is 0.128. The longitudinal polar modes that screen most lie between 16 and 83 meV. One mean stands for them only roughly.", "Electrons, at the zone-boundary point k = (0.5, 0, 0.5): the conductivity mass is 0.62, and α uses ⟨√m⟩² = 0.68. Summed over the polar modes, α is 1.86, and with a mean phonon of 46 meV the length √(ħ/2mω) is 11.0 Å. The polaron is bound by 88.5 meV, and its mass is 0.93. With the band's anisotropy, the coupling is taken to add to the polaron's mass as α = 2.09 would in a round band. By direction and band, the masses run from about 0.36 to 1.4 or more, so one mass stands for them only roughly.", "Holes, at the zone-boundary point k = (0, 0, 1.5): the conductivity mass is 1.8, and α uses ⟨√m⟩² = 2.0, over 2 bands. Summed over the polar modes, α is 3.20, and with a mean phonon of 46 meV the length √(ħ/2mω) is 6.5 Å. The polaron is bound by 154 meV, and its mass is 4.3. With the band's anisotropy, the coupling is taken to add to the polaron's mass as α = 3.88 would in a round band. The bands' mixing, which is left out, would make the polaron heavier. By direction and band, the masses run from about 0.78 to 6.4 or more, so one mass stands for them only roughly. Another valley at a point near k = (0.4, 0.21, 0.5), 0.08 eV further from the gap, is left out."]}, "run_times": {"this_property": ["Our DFT code, r²SCAN DFPT Γ-point phonons, permittivity and Born charges with their ground state (4 atoms, 196 k-points, 256-point k-mesh for the field's response in a reduced basis, 1,944-point k-mesh for the sum of the electric susceptibility): 3.0 min on 4 vCPUs (AMD EPYC).", "Our DFT code, r²SCAN single point with band energies, 5 runs (4 atoms, 196 k-points): from 5 s (bands at 8 k-points) to 7 s (bands at 30 k-points) on 4 vCPUs (AMD EPYC), summing to 30 s.", "Together these used 14 vCPU-minutes."]}}